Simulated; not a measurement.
{"formula": "YB3O6", "space_group": "Ibam", "property": "electronic permittivity and Born charges", "method": {"name": "HSE06 perturbation theory, with the ions held, on the structure from r²SCAN", "program": "dft", "known_error": "In our tests of HSE06 on 19 crystals without moments, the electronic permittivity was typically 2% from the measured one, and at worst 35% too low."}, "notes": ["The indices and the reflectance, at normal incidence, hold well below the gap and above the vibrations, and the polarisability is by Clausius and Mossotti's relation. A single permittivity is a mean over directions, and the single index and the reflectance follow from the mean electronic permittivity. The principal indices are listed lowest first, and the birefringence is their spread.", "Tensors have x along a and y in the plane of a and b, and a Born tensor is that of the atom at its site's listed position, with a row for each direction of the field. An element's sites are numbered in the structure's order.", "The structure's stability wasn't tested in HSE06.", "The remaining notes are on the crystal's structure and ground state.", "The gap in r²SCAN is typically 20 to 30% too narrow, by our tests."], "values": {"electronic_permittivity": 2.97, "refractive_index": 1.72, "principal_refractive_indices": [1.697, 1.731, 1.741], "birefringence": 0.044, "reflectance_below_the_gap": 0.071, "electronic_polarisability_Å3_per_formula_unit": 9.27, "electronic_permittivity_tensor": [[2.88, 0, 0], [0, 3.0, 0], [0, 0, 3.03]], "born_charges_e": [{"site": "Y", "mean": 3.84, "tensor": [[3.99, 0, 0], [0, 3.47, 0], [0, 0, 4.05]]}, {"site": "B1", "mean": 2.64, "tensor": [[2.74, 0, 0], [0, 2.52, 0], [0, 0, 2.66]]}, {"site": "B2", "mean": 2.32, "tensor": [[1.19, 0.55, 0], [0.54, 3.04, 0], [0, 0, 2.73]]}, {"site": "O1", "mean": -1.88, "tensor": [[-1.25, -0.41, 0], [-0.42, -2.56, 0], [0, 0, -1.85]]}, {"site": "O2", "mean": -1.84, "tensor": [[-1.66, 0.08, 0.07], [0, -1.74, -0.77], [0.03, -0.81, -2.11]]}]}, "structure": {"cell": {"a": 6.062, "b": 8.327, "c": 7.759}, "sites": [["Y", "4a", 0, 0, 0.25], ["B", "4b", 0.5, 0, 0.25], ["B", "8j", 0.1199, 0.3142, 0], ["O", "8j", 0.0664, 0.1588, 0], ["O", "16k", 0.1529, 0.3997, 0.1519]], "relaxed_in": "r²SCAN", "starting_structure": "a calculated one from the Materials Project"}, "ground_state": {"method": "r²SCAN", "program": "dft", "energy_above_hull_meV_per_atom": 0, "magnetic_order": "none"}, "notes_on_the_results": {"notes": ["The remaining notes are on the crystal's structure and ground state.", "The crystal's relaxation began in space group C2/c with 20 atoms in the primitive cell, and ended within 0.03 Å of the higher symmetry of space group Ibam."]}, "run_times": {"this_property": ["HSE06 single point (20 atoms, 16 k-points): 7 s on 16 vCPUs (AMD EPYC).", "HSE06 DFPT permittivity and Born charges with their ground state (20 atoms, 16 k-points, further k-points of its own for the field's response): 36 s on 16 vCPUs (AMD EPYC).", "Together these used 11 vCPU-minutes."]}}